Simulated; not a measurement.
{"formula": "NaBaH", "space_group": "P4/nmm", "property": "orbital make-up of the electronic states", "method": {"name": "r²SCAN+rVV10, with Löwdin's projections of the states", "program": "our DFT code", "known_error": "In our tests on 61 crystals, our DFT code and VASP agreed within 0.05 eV on a centre and 1 point on a share nine times in ten, but another choice of orbitals often changes a share by 10 to 60% of itself, and typically moves a centre by 0.1 eV, or by 0.3 for an early metal's d and 0.7 for a metal's p."}, "notes": ["Our DFT code projects the states on free atoms' orbitals, made orthogonal by Löwdin's method, and our own script averages over energy, so counts and shares are approximate.", "A shell's centre is the mean energy of the middle 80% of its filled states, over all its element's atoms, and its marks are the means around their 10% and 90% points. Its count includes its share of the bonds, so a formally empty shell has one too.", "Energies are from the Fermi level, and states are counted down to −12 eV, or −17 for Ba 5p. A shell may have gaps between its marks, so its centre is a mean and needn't be a level. Weight in a distant band can pull a mark far out, and the centre too.", "Densities of states are of both spins, and are converged to about 5%, except beside narrow peaks and in dips. Those at the Fermi level are averaged over about 0.1 eV, so beside a steep edge they take in its tail.", "The empty d shell of Ba is projected on for the shares, and not for the counts.", "The d shell of Ba is wide enough to take in part of the neighbours' states, so its weight at the Fermi level can be too high.", "These states are calculated without spin–orbit coupling, which would split Ba 5p."], "caution": "Some of these results are doubtful; see the notes after them.", "structure": {"origin_choice": 2, "cell": {"a": 4.469, "c": 10.293}, "sites": [["Na", "2c", 0.25, 0.25, 0.4167], ["Ba", "2c", 0.25, 0.25, 0.8646], ["H", "2a", 0.75, 0.25, 0]], "relaxed_in": "r²SCAN+rVV10", "starting_structure": "a calculated one, made by putting other elements into a structure from the Materials Project or the Crystallography Open Database and relaxing it with the learned potential PET-OMat"}, "values": {"filled_shells": {"Ba 5p": {"electrons_per_atom": 6.0, "centre_eV": -14.38, "lower_mark_eV": -14.7, "upper_mark_eV": -14.2}, "H 1s": {"electrons_per_atom": 1.6, "centre_eV": -3.76, "lower_mark_eV": -4.2, "upper_mark_eV": -3.4}}, "states_at_the_fermi_level_per_eV_per_atom": 0.24, "mean_states_per_eV_per_atom_in_ranges_from_the_fermi_level": {"−1.5 to 0 eV": 0.34, "−0.3 to 0 eV": 0.37, "0 to 0.3 eV": null, "0 to 1.5 eV": 0.53}, "shares_at_the_fermi_level_percent": {"Ba 5d": 52, "H 1s": 2, "the rest": 46}, "states_at_the_fermi_level_per_eV_per_atom_of_its_element": {"Ba 5d": 0.37, "H 1s": 0.014}}, "ground_state": {"method": "r²SCAN+rVV10", "program": "our DFT code", "energy_above_hull_meV_per_atom": null, "magnetic_order": "antiferromagnetic"}, "notes_on_the_results": {"notes": ["No value is given for the mean density of states from 0 to 0.3 eV, since the k-mesh may be too coarse for it.", "Within 1.5 eV of the Fermi level the density of states, per eV and atom and averaged over about 0.1 eV, is highest (0.99) at the upper end of that range. Within 1.5 eV of the Fermi level it is lowest (0.16) at the lower end of that range.", "The rest of the states lies in shells that aren't named, such as most elements' outer s, or in no orbital, as between the atoms. At the Fermi level it is so large that the named shells are a poor description. Most metals' empty p shells aren't projected on, so their neighbours' counts and shares take in part of that weight.", "The remaining notes are on the crystal's structure and ground state.", "The crystal's relaxation began in space group C2/m with 6 atoms in the primitive cell, and ended within 0.03 Å of the higher symmetry of space group P4/nmm.", "The spin density's absolute value adds up to 0.60 μB per formula unit, and the moments within atomic spheres, without their signs, to 0.03. Before it's relaxed, this state lies 3.8 meV per atom below the one without spin, and 4.2 on a finer k-mesh. DFT often gives a metal weak moments that the real one lacks, so this one's may not be real.", "In its magnetic order, a distortion strains the crystal by up to 0.4% and shifts atoms by up to 0.01 Å, which is averaged out in the structure that is given.", "The energy above the hull has no value, since the competing phases weren't searched for spins that no one atom holds, which could lower them too."]}, "run_times": {"this_property": ["Our DFT code, r²SCAN+rVV10 single point with density of states, 4 runs (12 atoms, 128 k-points, 840-point k-mesh for the density of states, spin-polarised): 4.5 to 12 min each on 16 vCPUs (Intel Xeon), summing to 29 min.", "Of these, the runs added for the analysis of the shells (methods run: r²SCAN+rVV10) used 3.3 vCPU-hours.", "Of these, the runs added for the analysis of the Fermi level (methods run: r²SCAN+rVV10) used 4.3 vCPU-hours.", "A calculation may also rest on runs that weren't added for it."]}}